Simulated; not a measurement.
{"series": "Ions by the loss of NEtMe from In(NEtMe)X2, in the gas", "what_changes": "the ligand X", "about": "These values are gathered from the members' own records, and the series may have further members that aren't given here. A pair of members is compared in the methods that have both. The methods disagree on it if two put it in opposite orders, each by more than any stated margin, and it's otherwise too close to tell if one is within that margin. Signs are counted likewise. A percentage is null where the mean size is within the margin. Agreement between methods doesn't show that they're right.", "quantities": [{"quantity": "the threshold at 0 K of dissociative attachment, with the electron on what is lost, in eV", "methods_and_checks": ["A threshold is the least energy that an electron has to bring for the parts at rest, with no barrier or resonance calculated, and a negative one means that the step gives out energy. Single points in PySCF, in a triple-zeta basis with diffuse functions (quadruple zeta for CCSD(T)), on ωB97X-D3(BJ) structures, with a shared spin–orbit shift and, unless the value is vertical, zero-point energy. A member may never have been made. Each ion has the lowest form that any start reached. Other isomers weren't searched for, and may lie lower. Thresholds of attachment aren't checked against measurements."], "members": [{"member": "e⁻ + InH2(NEtMe) → InH2 + NEtMe⁻ (X = H)", "ωB97M-V": 2.1, "PBE0-D3(BJ)": 2.04, "r²SCAN-D4": 1.93, "B2GP-PLYP-D3(BJ)": 2.18, "CCSD(T)": 2.17}, {"member": "e⁻ + InMe2(NEtMe) → InMe2 + NEtMe⁻ (X = Me)", "ωB97M-V": 2.1, "PBE0-D3(BJ)": 2.02, "r²SCAN-D4": 1.9, "B2GP-PLYP-D3(BJ)": 2.14, "CCSD(T)": 2.17}, {"member": "e⁻ + InCl2(NEtMe) → InCl2 + NEtMe⁻ (X = Cl)", "ωB97M-V": 1.81, "PBE0-D3(BJ)": 1.71, "r²SCAN-D4": 1.59, "B2GP-PLYP-D3(BJ)": 1.84, "CCSD(T)": 1.87}], "agreement": {"margin": 0.05, "all methods": {"on_each_member's_sign": {"agree": 3, "disagree": 0}, "on_each_pair's_order": {"agree": 2, "disagree": 0, "too_close_to_tell": 1}}, "PBE0-D3(BJ) against ωB97M-V": {"on_each_member's_sign": {"agree": 3, "disagree": 0}, "on_each_pair's_order": {"agree": 2, "disagree": 0, "too_close_to_tell": 1}, "mean_difference": -0.08, "mean_absolute_difference_as_percent_of_the_mean_size": 4.0, "mean_absolute_difference_in_changes_between_members_as_percent_of_their_mean_size": 13.8}, "r²SCAN-D4 against ωB97M-V": {"on_each_member's_sign": {"agree": 3, "disagree": 0}, "on_each_pair's_order": {"agree": 2, "disagree": 0, "too_close_to_tell": 1}, "mean_difference": -0.197, "mean_absolute_difference_as_percent_of_the_mean_size": 9.8, "mean_absolute_difference_in_changes_between_members_as_percent_of_their_mean_size": 17.2}, "B2GP-PLYP-D3(BJ) against ωB97M-V": {"on_each_member's_sign": {"agree": 3, "disagree": 0}, "on_each_pair's_order": {"agree": 2, "disagree": 0, "too_close_to_tell": 1}, "mean_difference": 0.05, "mean_absolute_difference_as_percent_of_the_mean_size": 2.5, "mean_absolute_difference_in_changes_between_members_as_percent_of_their_mean_size": 17.2}, "CCSD(T) against ωB97M-V": {"on_each_member's_sign": {"agree": 3, "disagree": 0}, "on_each_pair's_order": {"agree": 2, "disagree": 0, "too_close_to_tell": 1}, "mean_difference": 0.0667, "mean_absolute_difference_as_percent_of_the_mean_size": 3.3, "mean_absolute_difference_in_changes_between_members_as_percent_of_their_mean_size": 3.4}}}, {"quantity": "the threshold at 0 K of dissociative ionisation, in eV", "methods_and_checks": ["A threshold is the least energy that an electron has to bring for the parts at rest, with no barrier or resonance calculated, and a negative one means that the step gives out energy. Single points in PySCF, in a triple-zeta basis with diffuse functions (quadruple zeta for CCSD(T)), on ωB97X-D3(BJ) structures, with a shared spin–orbit shift and, unless the value is vertical, zero-point energy. A member may never have been made. Each ion has the lowest form that any start reached. Other isomers weren't searched for, and may lie lower. The check that follows covers only the members that are marked as within it. On 16 measured thresholds of dissociative ionisation (of halomethanes, three hydrides and three carbonyls), ωB97M-V is off by a mean of 0.25 eV (2.1%), which passes the limit of 3% that was set beforehand, as do its trends."], "members": [{"member": "e⁻ + InH2(NEtMe) → InH2⁺ + NEtMe + 2 e⁻ (X = H)", "ωB97M-V": 9.32, "PBE0-D3(BJ)": 9.24, "r²SCAN-D4": 9.24, "B2GP-PLYP-D3(BJ)": 9.39, "CCSD(T)": 9.47}, {"member": "e⁻ + InMe2(NEtMe) → InMe2⁺ + NEtMe + 2 e⁻ (X = Me)", "ωB97M-V": 8.48, "PBE0-D3(BJ)": 8.32, "r²SCAN-D4": 8.3, "B2GP-PLYP-D3(BJ)": 8.5, "CCSD(T)": 8.65}, {"member": "e⁻ + InCl2(NEtMe) → InCl2⁺ + NEtMe + 2 e⁻ (X = Cl)", "ωB97M-V": 10.47, "PBE0-D3(BJ)": 10.34, "r²SCAN-D4": 10.33, "B2GP-PLYP-D3(BJ)": 10.54, "CCSD(T)": 10.61}], "agreement": {"margin": 0.05, "all methods": {"on_each_member's_sign": {"agree": 3, "disagree": 0}, "on_each_pair's_order": {"agree": 3, "disagree": 0}}, "PBE0-D3(BJ) against ωB97M-V": {"on_each_member's_sign": {"agree": 3, "disagree": 0}, "on_each_pair's_order": {"agree": 3, "disagree": 0}, "mean_difference": -0.123, "mean_absolute_difference_as_percent_of_the_mean_size": 1.3, "mean_absolute_difference_in_changes_between_members_as_percent_of_their_mean_size": 4.0}, "r²SCAN-D4 against ωB97M-V": {"on_each_member's_sign": {"agree": 3, "disagree": 0}, "on_each_pair's_order": {"agree": 3, "disagree": 0}, "mean_difference": -0.133, "mean_absolute_difference_as_percent_of_the_mean_size": 1.4, "mean_absolute_difference_in_changes_between_members_as_percent_of_their_mean_size": 5.0}, "B2GP-PLYP-D3(BJ) against ωB97M-V": {"on_each_member's_sign": {"agree": 3, "disagree": 0}, "on_each_pair's_order": {"agree": 3, "disagree": 0}, "mean_difference": 0.0533, "mean_absolute_difference_as_percent_of_the_mean_size": 0.6, "mean_absolute_difference_in_changes_between_members_as_percent_of_their_mean_size": 2.5}, "CCSD(T) against ωB97M-V": {"on_each_member's_sign": {"agree": 3, "disagree": 0}, "on_each_pair's_order": {"agree": 3, "disagree": 0}, "mean_difference": 0.153, "mean_absolute_difference_as_percent_of_the_mean_size": 1.6, "mean_absolute_difference_in_changes_between_members_as_percent_of_their_mean_size": 1.5}}}, {"quantity": "the threshold at 0 K of dissociative attachment, with the electron on what remains, in eV", "methods_and_checks": ["A threshold is the least energy that an electron has to bring for the parts at rest, with no barrier or resonance calculated, and a negative one means that the step gives out energy. Single points in PySCF, in a triple-zeta basis with diffuse functions (quadruple zeta for CCSD(T)), on ωB97X-D3(BJ) structures, with a shared spin–orbit shift and, unless the value is vertical, zero-point energy. A member may never have been made. Each ion has the lowest form that any start reached. Other isomers weren't searched for, and may lie lower. Thresholds of attachment aren't checked against measurements."], "members": [{"member": "e⁻ + InH2(NEtMe) → InH2⁻ + NEtMe (X = H)", "ωB97M-V": 1.31, "PBE0-D3(BJ)": 1.21, "r²SCAN-D4": 1.13, "B2GP-PLYP-D3(BJ)": 1.43, "CCSD(T)": 1.38}, {"member": "e⁻ + InMe2(NEtMe) → InMe2⁻ + NEtMe (X = Me)", "ωB97M-V": 1.44, "PBE0-D3(BJ)": 1.35, "r²SCAN-D4": 1.23, "B2GP-PLYP-D3(BJ)": 1.48, "CCSD(T)": 1.48}, {"member": "e⁻ + InCl2(NEtMe) → InCl2⁻ + NEtMe (X = Cl)", "ωB97M-V": -0.93, "PBE0-D3(BJ)": -1.01, "r²SCAN-D4": -1.11, "B2GP-PLYP-D3(BJ)": -0.93, "CCSD(T)": -0.86}], "agreement": {"margin": 0.05, "all methods": {"on_each_member's_sign": {"agree": 3, "disagree": 0}, "on_each_pair's_order": {"agree": 2, "disagree": 0, "too_close_to_tell": 1}}, "PBE0-D3(BJ) against ωB97M-V": {"on_each_member's_sign": {"agree": 3, "disagree": 0}, "on_each_pair's_order": {"agree": 3, "disagree": 0}, "mean_difference": -0.09, "mean_absolute_difference_as_percent_of_the_mean_size": 7.3, "mean_absolute_difference_in_changes_between_members_as_percent_of_their_mean_size": 0.8}, "r²SCAN-D4 against ωB97M-V": {"on_each_member's_sign": {"agree": 3, "disagree": 0}, "on_each_pair's_order": {"agree": 3, "disagree": 0}, "mean_difference": -0.19, "mean_absolute_difference_as_percent_of_the_mean_size": 15.5, "mean_absolute_difference_in_changes_between_members_as_percent_of_their_mean_size": 1.3}, "B2GP-PLYP-D3(BJ) against ωB97M-V": {"on_each_member's_sign": {"agree": 3, "disagree": 0}, "on_each_pair's_order": {"agree": 2, "disagree": 0, "too_close_to_tell": 1}, "mean_difference": 0.0533, "mean_absolute_difference_as_percent_of_the_mean_size": 4.3, "mean_absolute_difference_in_changes_between_members_as_percent_of_their_mean_size": 5.1}, "CCSD(T) against ωB97M-V": {"on_each_member's_sign": {"agree": 3, "disagree": 0}, "on_each_pair's_order": {"agree": 3, "disagree": 0}, "mean_difference": 0.06, "mean_absolute_difference_as_percent_of_the_mean_size": 4.9, "mean_absolute_difference_in_changes_between_members_as_percent_of_their_mean_size": 1.3}}}]}